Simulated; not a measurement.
{"formula": "CsRbOsO4", "space_group": "I-4", "property": "effective masses", "method": {"name": "r²SCAN+rVV10 without spin–orbit coupling or phonons, as the bare bands' conductivity masses, averaged over each edge's carriers at 300 K", "program": "The DFT code and BoltzTraP2 26.3.1"}, "notes": ["A carrier's mass is the harmonic mean over directions.", "The distance to the next band is the least at one k-point, among the states within 0.1 eV of the edge.", "Spin–orbit coupling on its heavy atoms can change the masses markedly.", "Coordinates of k are in the reciprocal axes of the conventional cell.", "The remaining notes are on the crystal's structure and ground state.", "The gap in r²SCAN+rVV10 is typically 20 to 30% too narrow, by our tests."], "caution": "Some of these results are doubtful; see the notes after them.", "values": {"electron_mass_mₑ": 4.1, "electron_masses_by_direction_mₑ": {"in the ab plane": 5.7, "along c": 2.6}, "electron_density_of_states_mass_mₑ": 3.9, "effective_density_of_conduction_states_at_300_K_per_cm3": 2e+20, "conduction_bottom_at": "zone-boundary point k = (0, 0, 1)", "distance_to_the_next_conduction_band_eV": 0.23, "hole_mass_mₑ": 18, "hole_masses_by_direction_mₑ": {"in the ab plane": 15, "along c": 29}, "hole_density_of_states_mass_mₑ": 25, "effective_density_of_valence_states_at_300_K_per_cm3": 3.1e+21, "valence_top_at": "zone-boundary point k = (0.5, 0.5, 0.5)", "distance_to_the_next_valence_band_eV": 1.54}, "structure": {"cell": {"a": 6.656, "c": 8.174}, "sites": [["Cs", "2a", 0, 0, 0], ["Rb", "2b", 0, 0, 0.5], ["Os", "2c", 0, 0.5, 0.25], ["O", "8g", 0.1677, 0.3077, 0.3129]], "relaxed_in": "r²SCAN+rVV10", "starting_structure": "a calculated one from the Alexandria database"}, "ground_state": {"method": "r²SCAN+rVV10", "program": "dft", "energy_above_hull_meV_per_atom": 97, "magnetic_order": "none"}, "notes_on_the_results": {"on_the_method": {"known_error": "We have no test on bands as narrow as its electrons' and holes', whose masses depend strongly on the functional, and whose real carriers often hop as small polarons."}}, "run_times": {"this_property": ["r²SCAN+rVV10 single point with band energies, 2 runs (7 atoms, 4×4×4 k-mesh): 7 s (bands at 1 k-point) and 14 s (bands at 52 k-points) on 4 vCPUs (Intel Xeon).", "r²SCAN+rVV10 single point with band energies, 3 runs (7 atoms, 4×4×4 k-mesh): from 9 s to 12 s (both of those: bands at 320 k-points) on 16 vCPUs (Intel Xeon), summing to 32 s.", "BoltzTraP2, band interpolation and Boltzmann transport (7 atoms, 4 bands, 307 irreducible k-points): 4 s on 4 vCPUs (AMD EPYC).", "Together these used 10 vCPU-minutes."]}}